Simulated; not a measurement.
{"step": "SiH2OH* → SiH2* + OH*", "face": "Mo₅Si₃(110)", "about": "Part of a network of reactions for the thermal atomic layer deposition of Mo5Si3 on itself. The slab was cut from the crystal at rev-vdW-DF2's lattice (a = 9.661, c = 4.905 Å), and is 6.8 Å thick, with its lowest 39% of atoms held and Si outermost. In rev-vdW-DF2 it had the lowest surface energy of 18 endings of 3 low-index faces that aren't polar, each in its smallest cell, at chemical potentials midway between those of the film's equilibria with its two neighbouring solids. In rev-vdW-DF2's tests of this slab with Cl, CO and an adatom, a finer k-mesh than the energies' moved an energy of adsorption by up to 0.01 eV (0.7%), a wider cell (where the site was the same) by 0.010 eV (0.5%), and more held layers by 0.11 eV (5.8%), where the percentages are of those energies' mean size.", "method": "Plane-wave PAW DFT in our DFT code. rev-vdW-DF2 made the structures and vibrations, from starts that learned potentials proposed, and r²SCAN+rVV10, optB88-vdW and RPBE are single points on those structures. optB88-vdW is close kin to rev-vdW-DF2, so their agreement shows little, and RPBE has no dispersion, so it binds large fragments too weakly. A star marks what is adsorbed. Each fragment is alone in its cell on a clean face, where a film that grows is crowded and rough. Energies are electronic, with no zero-point energy unless they say so. The slab is Mo30Si24, with its lowest 21 atoms held, in a cell of 1.01 nm² by 22.5 Å, with a dipole correction. Its k-mesh is 2×2 shifted for structures and 3×3 for energies, which are extrapolated from a Gaussian smearing of 0.2 eV. Each energy had a search for lower electronic states. rev-vdW-DF2's also tested for a magnet, and the other methods have spin only where it found one. Wavenumbers are with the slab held still, so by the reduced mass the stretch of a bond to one of its atoms is too low, by up to about half where that atom is much the lighter. Reactants and products are each at their lowest found, and apart, from runs that aren't among those timed here. Atoms count as bonded within 1.22 times the sum of their covalent radii plus 0.1 Å, and hollows of different stacking aren't told apart.", "search": "The learned potential PET-MAD began 18 scans and 40 guesses with the bonds half made, and refined the lowest, which it also tried at 24 other places. Another learned potential climbed from 32 copies of the lowest tops. DFT tried 3 of the lowest paths, and a lower one may exist. Moves between sites and conformers are taken to be faster than the step. One calculator jumped between all these structures, which is the likely cause of any warning on its trajectory's energy.", "known_errors": ["Against 15 barriers of small molecules on Ru, Rh, Ir and NiAl, derived from measurements (three are those of functionals that match molecular beams, one of them RPBE), the mean absolute error was 0.41 eV (46% of the mean size) in rev-vdW-DF2, 0.50 (55%) in r²SCAN+rVV10, 0.35 (39%) in optB88-vdW and 0.16 (18%) in RPBE. On average rev-vdW-DF2 put the 7 from the gas 0.56 eV (77%) too low, the 5 splittings on the surface 0.29 eV (31%) too low and the 3 recombinations 0.28 eV (22%) too high. In rev-vdW-DF2, 29 differences between them of over 0.2 eV (0.87 on average) were 58% off, and 86% had the right sign. So rev-vdW-DF2 missed our pass mark (0.2 eV and 25%, with differences under 50% off and 85% right in sign). RPBE met it. Trends between faces are barely tested. No measured case had a halogen, a precursor or a large ligand, or was on Mo or a silicide.", "A random 162 steps were searched again on PET-MAD alone, about three times as hard and from another seed. In rev-vdW-DF2 its top was over 0.1 eV lower (about 14% of a typical barrier) in 24, and that much higher in 11. Only 10 of the lower ones were converged saddles that lead to the products, and those were at most 0.5 eV lower.", "As a test of the program alone, VASP made r²SCAN+rVV10 single points on the same structures for 1099 steps of smaller fragments without spin. Its barriers differed from our DFT code's by a mean 0.004 eV (0.6% of their mean size), and by at most 0.03."], "outcome": "The top is a saddle that was converged on DFT's forces, with a negative curvature along its mode. DFT relaxations from its two sides gave the structures before and after it. Those could stop at 0.05 eV/Å, so either may be a shelf and no true minimum.", "top_above_the_reactants_eV": {"rev-vdW-DF2": 0.86, "r²SCAN+rVV10": 0.96, "optB88-vdW": 0.85, "RPBE": 0.9, "range": "0.11 eV, 12% of their mean size (0.11 eV without RPBE)"}, "reaction_energy_eV": {"rev-vdW-DF2": 0.36, "r²SCAN+rVV10": 0.41, "optB88-vdW": 0.33, "RPBE": 0.47, "range": "0.14 eV, 36% of their mean size (0.08 eV without RPBE)", "signs": "agree"}, "rates": {"about": "By transition-state theory, at kT/h over the highest in free energy of the top and the two sides, with no tunnelling, diffusion or count of equivalent paths. Where two fragments meet, a constant is per site, and is to be multiplied by both coverages. The adsorbate's atoms vibrate harmonically on a rigid slab, with imaginary modes and those under 50 cm⁻¹ raised to that, which understates the entropy of what is loosely bound.", "°C": [200, 300, 400], "forward": {"rev-vdW-DF2_zero_point_change_to_the_top_eV": -0.04, "rev-vdW-DF2_prefactor_over_the_top_at_300_°C_per_s": "4.3e+12", "log10_rate_constant_per_s": {"rev-vdW-DF2": [3.9, 5.5, 6.6], "r²SCAN+rVV10": [2.9, 4.6, 5.8], "optB88-vdW": [4.0, 5.5, 6.6], "RPBE": [3.5, 5.1, 6.3], "range": [1.1, 0.9, 0.8], "range_without_RPBE": [1.1, 0.9, 0.8]}}, "backward": {"rev-vdW-DF2_zero_point_change_to_the_top_eV": -0.01, "rev-vdW-DF2_prefactor_over_the_top_at_300_°C_per_s": "7.6e+12", "log10_rate_constant_per_s": {"rev-vdW-DF2": [7.7, 8.6, 9.3], "r²SCAN+rVV10": [7.1, 8.2, 8.9], "optB88-vdW": [7.4, 8.4, 9.1], "RPBE": [8.5, 9.3, 9.8], "range": [1.4, 1.1, 0.9], "range_without_RPBE": [0.6, 0.4, 0.4]}}}, "in_rev-vdW-DF2": {"apart": {"SiH2OH*": "Si to 2 Mo; H to 1 Mo", "OH*": "O to 2 Mo", "SiH2*": "Si to 2 Mo"}, "along_the_path": {"before": {"eV_against_the_top_on_the_structures_mesh": -0.17, "parting_O1–Si3_Å": 1.9, "bonded": "O to 1 Si; Si to 1 Mo and 1 Si"}, "top": {"eV_against_the_top_on_the_structures_mesh": 0.0, "parting_O1–Si3_Å": 2.44, "bonded": "O to 1 Si; Si to 1 Mo"}, "after": {"eV_against_the_top_on_the_structures_mesh": -0.4, "parting_O1–Si3_Å": 3.67, "bonded": "O to 1 Si; Si to 2 Mo"}}, "at_the_top": {"bonds_to_the_slab_Å": {"O1–Si(s)": [1.73], "Si3–Mo(s)": [2.43]}, "own_bonds_Å": {"O1–H2": 0.98, "Si3–H4": 1.5, "Si3–H5": 1.5}, "bader_charge_e": -0.68, "bader_charges_e": {"O1": -1.38, "H2": 0.56, "Si3": 1.44, "H4": -0.64, "H5": -0.65}, "work_function_eV": {"clean": 4.92, "with_it": 4.58}, "d_band_centre_of_the_bonded_atoms_when_clean_eV": -0.32, "largest_move_of_a_slab_atom_Å": 0.09, "wavenumbers_cm-1": "171i 85 113 184 319 359 446 491 549 657 867 944 2091 2103 3601", "structure_Å": "O1 0.00 0.00 1.78; H2 0.78 -0.15 2.35; Si3 -2.04 -1.26 1.38; H4 -2.81 -0.64 2.51; H5 -1.34 -2.45 1.97; Si(s) 0.30 0.11 0.08; Mo(s) -2.03 -0.52 -0.94"}}, "run_times": ["a search for a fragment's poses with the learned potential PET-MAD (59 atoms): 181 s on 16 vCPUs (AMD EPYC).", "a search for a step's saddles with the learned potential PET-MAD (59 atoms): 957 s on 16 vCPUs (Intel Xeon).", "rev-vdW-DF2 search for a saddle and its ends in our DFT code, with the learned potential PET-MAD choosing the steps (59 atoms): 593 s on 16 vCPUs (Intel Xeon).", "rev-vdW-DF2 relaxation of a slab in our DFT code (54 atoms): 20 s on 16 vCPUs (AMD EPYC).", "rev-vdW-DF2 single point on a slab in our DFT code, with a search for lower electronic states, 3 runs (54 to 59 atoms): 14 to 527 s each on 16 vCPUs (AMD EPYC, Intel Xeon).", "r²SCAN+rVV10 single point on a slab in our DFT code, with a search for lower electronic states, 2 runs (54 to 59 atoms): 105 to 115 s each on 16 vCPUs (AMD EPYC, Intel Xeon).", "optB88-vdW single point on a slab in our DFT code, with a search for lower electronic states, 2 runs (54 to 59 atoms): 19 to 23 s each on 16 vCPUs (AMD EPYC).", "RPBE single point on a slab in our DFT code, with a search for lower electronic states, 2 runs (54 to 59 atoms): 16 to 48 s each on 16 vCPUs (AMD EPYC, Intel Xeon).", "searches for saddles and their ends with a learned potential, and not DFT (59 atoms): 16 s on one shared H100.", "rev-vdW-DF2 force constants of an adsorbate by finite differences in our DFT code (59 atoms): 453 s on 16 vCPUs (Intel Xeon)."]}